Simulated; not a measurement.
{"formula": "CaCo2Ga", "space_group": "P6_3/mmc", "property": "altermagnetism and spin splitting", "method": {"name": "r²SCAN", "program": "dft", "known_error": "Its classing of a given order agreed with a second analysis for all 137 antiferromagnets in our tests, and r²SCAN overstated the largest splitting by 40% in the one metal that we set against photoemission (Yang et al., arXiv:2405.12575)."}, "notes": ["The remaining notes are on the crystal's structure and ground state.", "r²SCAN puts the magnetic metals Cr, Fe and Co too low in energy beside many of their compounds, so one that has been made can seem unstable, most of all where that element is among its competing phases.", "r²SCAN can give a metal moments that are too large, or that the real one lacks, and can choose the wrong order."], "caution": "The crystal's structure or ground state is in some doubt; see the notes after the results.", "values": {"is_altermagnet": true, "largest_spin_moment_within_a_sphere_μB": 1.65, "wave_type": "g", "mean_splitting_in_the_top_1_eV_of_filled_states_eV": 0.012, "mean_splitting_in_the_bottom_1_eV_of_empty_states_eV": 0.01, "largest_splitting_in_those_filled_states_eV": 0.126, "largest_spin_polarisation_of_a_current_percent": 0, "is_clearly_below_other_sorts_of_order": false, "best_other_order_less_best_altermagnet_meV_per_magnetic_atom": 0.5}, "structure": {"cell": {"a": 4.133, "c": 10.177}, "sites": [["Ca", "2c", "1/3", "2/3", 0.25], ["Co", "4f", "1/3", "2/3", 0.5194], ["Ga", "2a", 0, 0, 0]], "relaxed_in": "r²SCAN", "starting_structure": "a calculated one from the Alexandria database"}, "ground_state": {"method": "r²SCAN", "program": "dft", "energy_above_hull_meV_per_atom": 105, "magnetic_order": "antiferromagnetic", "kind_of_order_is_decided_in_this_method": false}, "notes_on_the_results": {"notes": ["In the calculated order, spins are parallel out to 4.13 Å, and opposed in all of the Co–Co pairs at 4.69 Å and in none at 4.79 Å. The real crystal's pattern can be another.", "It is an altermagnet, of g-wave type. No translation or inversion takes one spin's atoms to the other's, but a sixfold screw rotation does. So the two spins' bands are split, with a sign that changes across four surfaces through Γ. Of the orders that were searched, the best that isn't an altermagnet lies within 4 meV per Co of it, which is too close to rank. An order that alternates from cell to cell is no altermagnet. For each of the 3 distinct ways to double the cell, the one that is most like this order was also run, with no atom moved from this order's own relaxed structure. The lowest of those, which alternates across the (001) planes, lies within 4 meV per Co of it, which is too close to rank. The energy that is given for the best other order counts the lowest of the doubled cells too.", "The splittings leave out spin–orbit coupling, and are between each band and the same band of the other spin at its k-point. A mean splitting is over a mesh of 1,009 k-points that is skewed to keep off the planes where symmetry allows no splitting. The largest splitting found in the top 1 eV of the filled states is 0.13 eV, between −1.02 and −0.90 eV from the Fermi level, at a point near k = (0.25, 0, 0.43). Bands are paired in order of energy, which understates a splitting where they cross. By its symmetry, a current is unpolarised in every direction. Here k is in the reciprocal axes of the conventional cell.", "The remaining notes are on the crystal's structure and ground state.", "The magnetic order is undecided, since the lowest states are too close to rank with confidence."]}, "run_times": {"this_property": ["r²SCAN single point with band energies (8 atoms, 720 k-points, bands at 504 k-points, spin-polarised): 38 s on 16 vCPUs (Intel Xeon).", "r²SCAN single point (8 atoms, 400 k-points, spin-polarised): 33 s on 4 vCPUs (Intel Xeon).", "r²SCAN single point, 3 runs (16 atoms, 200 k-points, spin-polarised): 24 to 36 s each on 16 vCPUs (Intel Xeon), summing to 85 s.", "Together these used 35 vCPU-minutes."]}}